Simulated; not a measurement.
{"formula": "C12H14O6", "space_group": "P2_1/c", "property": "electric field gradients and quadrupole couplings", "method": {"name": "r²SCAN+rVV10", "program": "dft", "known_error": "In our tests on 74 crystals, 83 quadrupole couplings of various elements lay typically 10% from the measured ones, and within 25% four times in five, though small ones can be far off."}, "notes": ["The gradients are for atoms at rest. Vzz is the tensor's principal value of largest size. A coupling is the size of eQVzz/h, for the isotope's tabulated quadrupole moment Q (Stone, IAEA, INDC(NDS)-0833, 2021). A site's number counts its element's sites in the structure's order.", "Our tests had no ²H. Where water or a CH₃, NH₃ or NH₄ group turns, a measured coupling is an average, and can be far smaller.", "The remaining notes are on the crystal's structure and ground state.", "In a crystal of molecules, the gap in r²SCAN+rVV10 was typically 35 to 45% narrower than by G₀W₀ in our tests."], "caution": "Some of these results are doubtful; see the notes after them.", "structure": {"cell": {"a": 3.815, "b": 15.617, "c": 9.551, "beta": 105.51}, "sites": [["C", "4e", 0.0279, 0.0046, 0.3048], ["C", "4e", 0.0309, 0.0052, 0.1498], ["C", "4e", 0.1425, 0.0638, 0.933], ["C", "4e", 0.1802, 0.0705, 0.0815], ["C", "4e", 0.3113, 0.7347, 0.7939], ["C", "4e", 0.4815, 0.2053, 0.0902], ["H", "4e", 0.0868, 0.731, 0.2206], ["H", "4e", 0.1707, 0.0585, 0.4887], ["H", "4e", 0.202, 0.6816, 0.8434], ["H", "4e", 0.256, 0.1118, 0.8765], ["H", "4e", 0.2469, 0.2367, 0.0161], ["H", "4e", 0.3432, 0.6803, 0.4742], ["H", "4e", 0.4886, 0.7083, 0.7323], ["O", "4e", 0.1374, 0.0525, 0.6493], ["O", "4e", 0.2024, 0.0662, 0.3875], ["O", "4e", 0.3565, 0.1359, 0.1627]], "relaxed_in": "r²SCAN+rVV10", "starting_structure": "a measured one from the Crystallography Open Database"}, "values": {"sites": {"C1": {"Vzz_1e21_V_per_m2": 3.55, "asymmetry": 0.73}, "C2": {"Vzz_1e21_V_per_m2": 1.54, "asymmetry": 0.84}, "C3": {"Vzz_1e21_V_per_m2": 2.4, "asymmetry": 0.23}, "C4": {"Vzz_1e21_V_per_m2": -3.04, "asymmetry": 0.14}, "C5": {"Vzz_1e21_V_per_m2": 0.81, "asymmetry": 0.2}, "C6": {"Vzz_1e21_V_per_m2": 4.49, "asymmetry": 0.03}, "H1": {"Vzz_1e21_V_per_m2": 2.78, "asymmetry": 0.03, "isotope": "2H", "quadrupole_coupling_size_MHz": 0.192, "highest_NQR_line_MHz": 0.145}, "H2": {"Vzz_1e21_V_per_m2": 2.26, "asymmetry": 0.16, "isotope": "2H", "quadrupole_coupling_size_MHz": 0.156, "highest_NQR_line_MHz": 0.124}, "H3": {"Vzz_1e21_V_per_m2": 2.76, "asymmetry": 0.03, "isotope": "2H", "quadrupole_coupling_size_MHz": 0.191, "highest_NQR_line_MHz": 0.144}, "H4": {"Vzz_1e21_V_per_m2": 2.92, "asymmetry": 0.07, "isotope": "2H", "quadrupole_coupling_size_MHz": 0.202, "highest_NQR_line_MHz": 0.155}, "H5": {"Vzz_1e21_V_per_m2": 2.63, "asymmetry": 0.07, "isotope": "2H", "quadrupole_coupling_size_MHz": 0.182, "highest_NQR_line_MHz": 0.14}, "H6": {"Vzz_1e21_V_per_m2": 2.64, "asymmetry": 0.06, "isotope": "2H", "quadrupole_coupling_size_MHz": 0.183, "highest_NQR_line_MHz": 0.14}, "H7": {"Vzz_1e21_V_per_m2": 2.87, "asymmetry": 0.04, "isotope": "2H", "quadrupole_coupling_size_MHz": 0.199, "highest_NQR_line_MHz": 0.151}, "O1": {"Vzz_1e21_V_per_m2": -13.0, "asymmetry": 0.46, "Vzz_axis": "at 86° to its shortest bond (to C)", "isotope": "17O", "quadrupole_coupling_size_MHz": 8.03, "highest_NQR_line_MHz": 2.32}, "O2": {"Vzz_1e21_V_per_m2": 12.5, "asymmetry": 0.07, "Vzz_axis": "at 47° to the line to its nearest atom, an H", "isotope": "17O", "quadrupole_coupling_size_MHz": 7.75, "highest_NQR_line_MHz": 2.32}, "O3": {"Vzz_1e21_V_per_m2": 17.3, "asymmetry": 0.58, "Vzz_axis": "at 30° to its shortest bond (to C)", "isotope": "17O", "quadrupole_coupling_size_MHz": 10.7, "highest_NQR_line_MHz": 3.04}}}, "ground_state": {"method": "r²SCAN+rVV10", "program": "dft", "energy_above_hull_meV_per_atom": 189, "magnetic_order": "none"}, "notes_on_the_results": {"notes": ["By Löwdin's projections, O1's p orbital along the axis of Vzz holds 1.80 electrons, and the two across it 1.50 each on average; O2's p orbital along the axis of Vzz holds 1.36 electrons, and the two across it 1.72 each on average; O3's p orbital along the axis of Vzz holds 1.25 electrons, and the two across it 1.72 each on average. These counts move charge from anions to cations, so they compare only between sites with like neighbours, and to about 0.03 electron. In our tests such counts followed large changes of a gradient, but not always those of about 10%.", "Where the asymmetry is near 1, Vzz's sign and axis say little.", "The remaining notes are on the crystal's structure and ground state.", "Its volume ends 6% smaller than in the measured structure from which it began. The calculation leaves out thermal and zero-point expansion."]}, "run_times": {"this_property": ["r²SCAN+rVV10 single point with electric field gradients (64 atoms, 72 k-points): 18 s on 16 vCPUs (AMD EPYC).", "r²SCAN+rVV10 single point (64 atoms, 72 k-points): 27 s on 16 vCPUs (AMD EPYC).", "Together these used 12 vCPU-minutes."]}}